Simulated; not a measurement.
{"formula": "C30H28N2NiS4", "space_group": "P-1", "property": "electric field gradients and quadrupole couplings", "method": {"name": "r²SCAN+rVV10", "program": "our DFT code", "known_error": "In our tests on 74 crystals, 83 quadrupole couplings of various elements lay typically 10% from the measured ones, and within 25% four times in five, though small ones can be far off."}, "notes": ["The gradients are for atoms at rest. Vzz is the tensor's principal value of largest size. A coupling is the size of eQVzz/h, for the isotope's tabulated quadrupole moment Q (Stone, IAEA, INDC(NDS)-0833, 2021). A site's number counts its element's sites in the structure's order.", "The gradient at Ni is less sure than the known error says. In our repeats of gradients over 0.3 × 10²¹ V/m² that passed our other checks, our DFT code's and VASP's sizes differed by over a quarter at 17 of 48 sites of Ni and 12 of 44 of Ir, against 4% of all others.", "Our tests had no ²H, and no ¹⁴N in a molecule. Where water or a CH₃, NH₃ or NH₄ group turns, a measured coupling is an average, and can be far smaller."], "caution": "The crystal's structure or ground state is in some doubt; see the notes after the results.", "values": {"sites": {"N": {"Vzz_1e21_V_per_m2": -7.12, "asymmetry": 0.04, "Vzz_axis": "at 87° to its shortest bond (to C)", "isotope": "14N", "quadrupole_coupling_size_MHz": 3.52, "highest_NQR_line_MHz": 2.68}, "H1": {"Vzz_1e21_V_per_m2": 2.82, "asymmetry": 0.07, "isotope": "2H", "quadrupole_coupling_size_MHz": 0.195, "highest_NQR_line_MHz": 0.149}, "H2": {"Vzz_1e21_V_per_m2": 2.89, "asymmetry": 0.06, "isotope": "2H", "quadrupole_coupling_size_MHz": 0.2, "highest_NQR_line_MHz": 0.153}, "H3": {"Vzz_1e21_V_per_m2": 2.9, "asymmetry": 0.06, "isotope": "2H", "quadrupole_coupling_size_MHz": 0.2, "highest_NQR_line_MHz": 0.153}, "H4": {"Vzz_1e21_V_per_m2": 2.88, "asymmetry": 0.06, "isotope": "2H", "quadrupole_coupling_size_MHz": 0.199, "highest_NQR_line_MHz": 0.152}, "H5": {"Vzz_1e21_V_per_m2": 2.85, "asymmetry": 0.07, "isotope": "2H", "quadrupole_coupling_size_MHz": 0.197, "highest_NQR_line_MHz": 0.151}, "H6": {"Vzz_1e21_V_per_m2": 2.85, "asymmetry": 0.07, "isotope": "2H", "quadrupole_coupling_size_MHz": 0.197, "highest_NQR_line_MHz": 0.151}, "H7": {"Vzz_1e21_V_per_m2": 2.9, "asymmetry": 0.06, "isotope": "2H", "quadrupole_coupling_size_MHz": 0.2, "highest_NQR_line_MHz": 0.153}, "H8": {"Vzz_1e21_V_per_m2": 2.53, "asymmetry": 0.06, "isotope": "2H", "quadrupole_coupling_size_MHz": 0.175, "highest_NQR_line_MHz": 0.134}, "H9": {"Vzz_1e21_V_per_m2": 2.64, "asymmetry": 0.06, "isotope": "2H", "quadrupole_coupling_size_MHz": 0.182, "highest_NQR_line_MHz": 0.14}, "H10": {"Vzz_1e21_V_per_m2": 2.88, "asymmetry": 0.07, "isotope": "2H", "quadrupole_coupling_size_MHz": 0.199, "highest_NQR_line_MHz": 0.153}, "H11": {"Vzz_1e21_V_per_m2": 2.88, "asymmetry": 0.06, "isotope": "2H", "quadrupole_coupling_size_MHz": 0.199, "highest_NQR_line_MHz": 0.152}, "H12": {"Vzz_1e21_V_per_m2": 2.85, "asymmetry": 0.05, "isotope": "2H", "quadrupole_coupling_size_MHz": 0.197, "highest_NQR_line_MHz": 0.15}, "H13": {"Vzz_1e21_V_per_m2": 2.66, "asymmetry": 0.06, "isotope": "2H", "quadrupole_coupling_size_MHz": 0.184, "highest_NQR_line_MHz": 0.141}, "H14": {"Vzz_1e21_V_per_m2": 2.65, "asymmetry": 0.08, "isotope": "2H", "quadrupole_coupling_size_MHz": 0.183, "highest_NQR_line_MHz": 0.141}, "Ni": {"Vzz_1e21_V_per_m2": -16.3, "asymmetry": 0.1, "isotope": "61Ni", "quadrupole_coupling_size_MHz": 63.7, "highest_NQR_line_MHz": 31.9}, "C1": {"Vzz_1e21_V_per_m2": 3.0, "asymmetry": 0.14}, "C2": {"Vzz_1e21_V_per_m2": 2.83, "asymmetry": 0.14}, "C3": {"Vzz_1e21_V_per_m2": 3.01, "asymmetry": 0.12}, "C4": {"Vzz_1e21_V_per_m2": 2.35, "asymmetry": 0.16}, "C5": {"Vzz_1e21_V_per_m2": 3.03, "asymmetry": 0.11}, "C6": {"Vzz_1e21_V_per_m2": 2.82, "asymmetry": 0.2}, "C7": {"Vzz_1e21_V_per_m2": 2.79, "asymmetry": 0.21}, "C8": {"Vzz_1e21_V_per_m2": 2.92, "asymmetry": 0.17}, "C9": {"Vzz_1e21_V_per_m2": 2.45, "asymmetry": 0.6}, "C10": {"Vzz_1e21_V_per_m2": 2.96, "asymmetry": 0.15}, "C11": {"Vzz_1e21_V_per_m2": 3.04, "asymmetry": 0.09}, "C12": {"Vzz_1e21_V_per_m2": 2.91, "asymmetry": 0.17}, "C13": {"Vzz_1e21_V_per_m2": 3.46, "asymmetry": 0.41}, "C14": {"Vzz_1e21_V_per_m2": 3.52, "asymmetry": 0.37}, "C15": {"Vzz_1e21_V_per_m2": 2.43, "asymmetry": 0.57}, "S1": {"Vzz_1e21_V_per_m2": 17.5, "asymmetry": 0.36, "isotope": "33S", "quadrupole_coupling_size_MHz": 29.4, "highest_NQR_line_MHz": 15.0}, "S2": {"Vzz_1e21_V_per_m2": 17.6, "asymmetry": 0.37, "isotope": "33S", "quadrupole_coupling_size_MHz": 29.5, "highest_NQR_line_MHz": 15.1}}}, "structure": {"cell": {"a": 6.312, "b": 10.319, "c": 10.895, "alpha": 75.21, "beta": 83.5, "gamma": 72.55}, "sites": [["N", "2i", 0.4144, 0.125, 0.1665], ["H", "2i", 0.0519, 0.0917, 0.398], ["H", "2i", 0.0388, 0.3901, 0.6123], ["H", "2i", 0.1471, 0.7569, 0.4568], ["H", "2i", 0.1368, 0.6423, 0.1824], ["H", "2i", 0.1682, 0.4282, 0.1101], ["H", "2i", 0.1332, 0.7089, 0.8287], ["H", "2i", 0.1644, 0.4962, 0.7535], ["H", "2i", 0.2841, 0.8439, 0.9125], ["H", "2i", 0.3438, 0.9578, 0.699], ["H", "2i", 0.3669, 0.779, 0.5948], ["H", "2i", 0.4322, 0.3777, 0.5441], ["H", "2i", 0.4684, 0.6806, 0.2507], ["H", "2i", 0.4444, 0.9579, 0.3241], ["H", "2i", 0.4842, 0.2476, -0.0067], ["Ni", "1a", 0, 0, 0], ["C", "2i", 0.0232, 0.2397, 0.5114], ["C", "2i", 0.1353, 0.1539, 0.4307], ["C", "2i", 0.1289, 0.3208, 0.5521], ["C", "2i", 0.2746, 0.0853, 0.1124], ["C", "2i", 0.2957, 0.5637, 0.1832], ["C", "2i", 0.3136, 0.4443, 0.1416], ["C", "2i", 0.2934, 0.6319, 0.825], ["C", "2i", 0.3112, 0.5127, 0.7827], ["C", "2i", 0.3556, 0.1475, 0.391], ["C", "2i", 0.3491, 0.3138, 0.5139], ["C", "2i", 0.4831, 0.5852, 0.2215], ["C", "2i", 0.4619, 0.226, 0.4354], ["C", "2i", 0.4768, 0.0598, 0.2992], ["C", "2i", 0.4593, 0.7822, 0.9099], ["C", "2i", 0.5192, 0.3455, 0.1378], ["S", "2i", 0.137, 0.9636, 0.1862], ["S", "2i", 0.2018, 0.1465, 0.9563]], "relaxed_in": "r²SCAN+rVV10", "starting_structure": "a measured one from the Crystallography Open Database"}, "ground_state": {"method": "r²SCAN+rVV10", "program": "our DFT code", "energy_above_hull_meV_per_atom": 166, "magnetic_order": "none"}, "notes_on_the_results": {"notes": ["By Löwdin's projections, N's p orbital along the axis of Vzz holds 1.50 electrons, and the two across it 1.18 each on average. These counts move charge from anions to cations, so they compare only between sites with like neighbours, and to about 0.03 electron. In our tests such counts followed large changes of a gradient, but not always those of about 10%.", "The remaining notes are on the crystal's structure and ground state.", "Its volume ends 8% smaller than in the measured structure from which it began. The calculation leaves out thermal and zero-point expansion.", "In our tests on crystals of molecules, so narrow a gap in r²SCAN+rVV10 was typically 40 to 50% narrower than HSE06's."]}, "run_times": {"this_property": ["Our DFT code, r²SCAN+rVV10 single point with electric field gradients (65 atoms, 72 k-points): 27 s on 16 vCPUs (AMD EPYC).", "Our DFT code, r²SCAN+rVV10 single point (65 atoms, 72 k-points): 31 s on 16 vCPUs (AMD EPYC).", "Together these used 15 vCPU-minutes."]}}